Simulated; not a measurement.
{"formula": "Cr2N", "space_group": "P2_1/c", "property": "band gap", "method": {"name": "HSE06, without phonons or spin–orbit coupling", "program": "dft", "known_error": "In our tests on 44 magnetic insulators of 3d metals, HSE06 missed the measured gap, mostly an edge of absorption, by 0.7 eV on average, and was usually too wide."}, "notes": ["Whether the gap is direct is judged in the zone of the magnetic cell, which is twice as large as the crystal's primitive cell and folds its bands.", "HSE06 can open a false gap in a magnetic chalcogenide, pnictide or intermetallic compound of V, Cr, Fe, Co or Ni that is really a metal, or make a real gap far too wide: in one of our tests three times the measured one.", "The remaining notes are on the crystal's structure and ground state.", "r²SCAN can give a metal moments that are too large, or that the real one lacks, and can choose the wrong order.", "r²SCAN puts the magnetic metals Cr, Fe and Co too low in energy beside many of their compounds, so this crystal's energy above the hull may be too high."], "caution": "The crystal's structure or ground state is in some doubt; see the notes after the results.", "values": {"band_gap_eV": 0.73, "gap_type": "indirect", "least_direct_gap_eV": 1.0}, "measured": ["Measured on Cr2N (P-31m): band gap 0 eV (metallic, no gap)."], "structure": {"cell": {"a": 2.827, "b": 4.533, "c": 5.602, "beta": 118.8}, "sites": [["Cr", "4e", 0.3434, 0.2419, 0.3324], ["N", "2a", 0, 0, 0]], "relaxed_in": "r²SCAN", "starting_structure": "a calculated one from the Alexandria database"}, "ground_state": {"method": "r²SCAN", "program": "dft", "energy_above_hull_meV_per_atom": 144, "band_gap_eV": 0.0, "magnetic_order": "antiferromagnetic"}, "notes_on_the_results": {"notes": ["The structure was relaxed as a metal's, since r²SCAN leaves it no gap.", "The remaining notes are on the crystal's structure and ground state.", "The crystal's relaxation began in space group P4_2/mnm with 6 atoms in the primitive cell, and didn't keep that symmetry.", "Another structure of this formula, one built by analogy with a form of Mn₂N, in space group Pbcn, lies 17 meV per atom below the crystal.", "Another structure of this formula, a measured one (COD 4311894) in space group P-31m, lies 6 meV per atom below the crystal.", "The ground state's bands, in r²SCAN, touch or overlap only slightly, and that functional can close a real gap."]}, "run_times": {"this_property": ["HSE06 single point with band energies (12 atoms, 126 k-points, bands at 10 k-points, spin-polarised): 42 s on 16 vCPUs (AMD EPYC).", "PBEsol+U single point, 2 runs (12 atoms, 24 k-points, spin-polarised): 6 to 7 s each on 4 vCPUs (AMD EPYC).", "PBEsol+U search for the lowest filling of the orbitals (12 atoms, 24 k-points, spin-polarised, light settings): 24 s on 4 vCPUs (AMD EPYC).", "HSE06 single point (12 atoms, 126 k-points, spin-polarised): 29 s on 16 vCPUs (AMD EPYC).", "Together these used 21 vCPU-minutes."]}}